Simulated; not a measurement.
{"formula": "Sr2InZrO6", "space_group": "P2_1/c", "property": "relaxed structure and formation energy", "method": {"name": "r²SCAN", "program": "dft", "known_error": "On oxides and halides in our tests, it missed measured formation enthalpies by 0.07 eV per atom and volumes by 1% on average. Its competing phases and elements may have used any of our builds. Put on one zero, their energies agreed within 0.13 meV per atom in nine of ten, but about one magnetic run in fifty ended in another state."}, "notes": ["A learned potential took the relaxation's first steps, and DFT finished it. No distortion of lower symmetry was looked for, except any that an order of spins or orbitals brings, so the crystal may be unstable against one.", "The hull is built from a list of measured and predicted phases of these elements, in the same method. Most of those were relaxed by a learned potential and then loosely by DFT, which in a few left the potential's cell as it was.", "In our tests the cohesive energies of 22 transition metals missed by 0.4 eV per atom on average, and a compound carries its elements' errors in proportion.", "The states at the Fermi level are averaged over about 0.1 eV.", "A label such as O1 counts that element's sites, in the structure's order.", "Our list of phases has no other structure of this formula, so none was compared.", "r²SCAN can give a metal moments that are too large, or that the real one lacks, and can choose the wrong order."], "caution": "Some of these results are doubtful; see the notes after them.", "values": {"formation_energy_eV_per_atom": -2.79, "energy_above_hull_meV_per_atom": 106, "cohesive_energy_eV_per_atom": 5.66, "band_gap_eV": 0.0, "states_at_fermi_level_per_eV_per_atom": 0.66, "unenhanced_sommerfeld_coefficient_mJ_per_K2_per_mol_of_atoms": 1.55, "density_g_per_cm3": 5.64, "volume_Å3_per_atom": 14.04, "magnetic_order": "ferromagnetic", "kind_of_order_is_decided_in_this_method": false, "net_moment_μB_per_formula_unit": 1.0, "dimensions_of_bonding": 3, "is_polar": false, "nearest_neighbours_Å": {"Zr–O": 2.08, "In–O": 2.14, "Sr–O": 2.52}, "neighbours": {"Sr": "10 O (8 at 2.52 to 2.92 and 2 at 3.33 Å) [2 more O at 3.52 Å]", "In": "6 O (2 at 2.14 and 4 at 2.15 Å) [InO₆ octahedron]", "Zr": "6 O (4 at 2.08 and 2 at 2.09 Å) [ZrO₆ octahedron]", "O1": "1 Zr at 2.09 Å, 1 In at 2.15 Å (Zr–O–In 155°) and 3 Sr (1 at 2.55, 1 at 2.79 and 1 at 2.89 Å)", "O2": "1 Zr at 2.08 Å, 1 In at 2.15 Å (Zr–O–In 154°) and 3 Sr (1 at 2.55, 1 at 2.77 and 1 at 2.92 Å)", "O3": "1 Zr at 2.08 Å, 1 In at 2.14 Å (Zr–O–In 154°) and 4 Sr (1 at 2.52, 1 at 2.63 and 2 at 3.33 Å)"}, "shortest_distances_of_other_pairs_Å": {"Sr–In": 3.4, "Sr–Zr": 3.41}, "lowest_mixture_of_other_formulas": [{"formula": "SrZrO3", "space_group": "Pnma", "share_of_atoms": 0.5, "formation_energy_eV_per_atom": -3.592, "structure_is_from": "the Materials Project"}, {"formula": "SrIn2O4", "space_group": "Pnma", "share_of_atoms": 0.35, "formation_energy_eV_per_atom": -2.242, "structure_is_from": "the Materials Project"}, {"formula": "SrO2", "space_group": "C2/c", "share_of_atoms": 0.15, "formation_energy_eV_per_atom": -2.097, "structure_is_from": "OQMD"}], "energy_above_that_mixture_meV_per_atom": 106}, "structure": {"cell": {"a": 5.804, "b": 5.877, "c": 10.063, "beta": 125.1}, "sites": [["Sr", "4e", 0.2399, 0.0376, 0.7489], ["In", "2a", 0, 0, 0], ["Zr", "2d", 0.5, 0, 0.5], ["O", "4e", 0.1747, 0.2084, 0.4597], ["O", "4e", 0.25, 0.7168, 0.4573], ["O", "4e", 0.3324, 0.0229, 0.2536]], "relaxed_in": "r²SCAN", "before_relaxation": {"source": "a calculated one from the Alexandria database", "space_group": "P2_1/c", "cell": {"a": 5.867, "b": 5.961, "c": 10.173, "beta": 125.01}, "sites": [["Sr", "4e", 0.2384, 0.0405, 0.7485], ["In", "2a", 0, 0, 0], ["Zr", "2d", 0.5, 0, 0.5], ["O", "4e", 0.1712, 0.2068, 0.4576], ["O", "4e", 0.2486, 0.7162, 0.454], ["O", "4e", 0.338, 0.0272, 0.2541]]}}, "notes_on_the_results": {"notes": ["A rougher run with slight opposed spins ended close enough in energy to parallel spins that those may not be the lowest, so the kind of order isn't decided.", "Through its 10 O, Sr shares faces with 2 Sr, 2 In and 2 Zr, edges with 4 Sr, 2 In and 2 Zr, and corners with 8 Sr. Through its 6 O, In shares faces with 4 Sr, edges with 4 Sr, and corners with 6 Zr. Through its 6 O, Zr shares faces with 4 Sr, edges with 4 Sr, and corners with 6 In.", "The formation energy is relative to fcc Sr (ferromagnetic in r²SCAN, unlike the real metal; the moments lower that metal by about 8 meV per Sr atom), tetragonal In, ω-Zr (lower in r²SCAN than its usual form) and O₂ molecules.", "The SrO₂ in the mixture lies 9 meV per atom below a measured form, which is in space group I4/mmm (COD 1010114).", "The crystal's carriers and moments are those of holes in its anions' p bands. A functional without exact exchange spreads such holes too far, and so can a hybrid on the same symmetric structure. A real crystal would probably trap them, on single anions or in bonds between two, and not be a magnetic metal."]}, "run_times": {"relaxation_and_ground_state": ["The learned potential PET-MAD, first guess at the structure, which DFT may not use (20 atoms): 14 s on 4 vCPUs (AMD EPYC).", "r²SCAN single point, 2 runs (20 atoms): 15 s (72 k-points, light settings) and 19 s (36 k-points, spin-polarised) on 4 vCPUs (AMD EPYC).", "r²SCAN single point, 35 runs: from 8 s (20 atoms, 72 k-points, spin-polarised, light settings) to 30 s (20 atoms, 300 k-points, spin-polarised) on 16 vCPUs (AMD EPYC), summing to 11 min.", "r²SCAN relaxation (20 atoms, 150 k-points, spin-polarised, 5 steps): 21 s on 16 vCPUs (AMD EPYC).", "r²SCAN single point with band energies, 3 runs (20 atoms, 300 k-points, spin-polarised): from 30 s (bands at 11 k-points) to 44 s (bands at 241 k-points) on 16 vCPUs (AMD EPYC), summing to 1.8 min.", "Together these used 3.6 vCPU-hours."]}}